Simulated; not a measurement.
{"formula": "SrScSn", "space_group": "P4/nmm", "property": "Mössbauer parameters", "of": {"nucleus": "119Sn"}, "method": {"name": "r²SCAN", "program": "dft", "known_error": "In our tests its isomer shifts missed 27 measured ones by 0.12 mm/s on average, and its splittings were typically a quarter off, and too large for tin(II)."}, "notes": ["The parameters are for atoms at rest. Velocities are for the γ ray of 23.87 keV. The splitting has the sign of eQVzz, for the excited level's tabulated quadrupole moment Q of −132 mb (Stone, IAEA, INDC(NDS)-0833, 2021).", "The hyperfine field rests on the calculated magnetic order, leaves out its orbital and dipolar parts, and isn't given as a value. At Sb in Pd₂MnSb it was 15% too large (Phys. Rev. C 13, OSTI 7362589).", "The isomer shift is against CaSnO₃ or SnO₂, from the density at the nucleus by a straight line that is fitted to the measured shifts of 27 sites. How well it ranks similar crystals hasn't been tested.", "Spin–orbit coupling is left out, which can move the gradients at and beside Sn. In our tests it moved some heavy elements' by next to nothing, and Bi's in Bi₂Se₃ by over half.", "The gradients are those of the magnetic state, whose order, uneven filling of the orbitals or slight distortion can give a site a gradient or an asymmetry that the structure's symmetry forbids.", "The remaining notes are on the crystal's structure and ground state.", "r²SCAN can give a metal moments that are too large, or that the real one lacks, and can choose the wrong order."], "caution": "The crystal's structure or ground state is in some doubt; see the notes after the results.", "values": {"sites": {"Sn": {"isomer_shift_mm_per_s": 1.75, "quadrupole_splitting_mm_per_s": -0.31, "Vzz_1e21_V_per_m2": 3.74, "asymmetry": 0, "Vzz_axis": "along c", "contact_hyperfine_field_T": null}}}, "structure": {"origin_choice": 2, "cell": {"a": 4.756, "c": 8.34}, "sites": [["Sr", "2c", 0.25, 0.25, 0.347], ["Sc", "2a", 0.75, 0.25, 0], ["Sn", "2c", 0.25, 0.25, 0.7737]], "relaxed_in": "r²SCAN", "starting_structure": "a calculated one from the Alexandria database"}, "ground_state": {"method": "r²SCAN", "program": "dft", "energy_above_hull_meV_per_atom": 0, "magnetic_order": "ferromagnetic", "kind_of_order_is_decided_in_this_method": false}, "notes_on_the_results": {"notes": ["At Sn the calculation gives a contact hyperfine field of −6.1 T, counted as positive along the crystal's net spin moment.", "By Löwdin's projections, Sn's valence shell holds 1.37 s and 3.55 p electrons, of which the p orbital along the axis of Vzz holds 1.18 electrons, and the two across it 1.19 each on average. These counts move charge from anions to cations, so they compare only between sites with like neighbours, and to about 0.03 electron. In our tests an imbalance of under 0.2 electron followed the gradient poorly. In a few test crystals an s electron was worth about +3.6 mm/s of shift, and a p electron −0.4.", "The remaining notes are on the crystal's structure and ground state.", "The magnetic order is undecided, since the lowest states are too close to rank with confidence."]}, "run_times": {"this_property": ["r²SCAN single point with electric field gradients, 2 runs (6 atoms, spin-polarised): 17 s (968 k-points) and 28 s (2,016 k-points) on 16 vCPUs (AMD EPYC).", "r²SCAN single point (6 atoms, 512 k-points, spin-polarised): 46 s on 4 vCPUs (AMD EPYC).", "Together these used 15 vCPU-minutes."]}}